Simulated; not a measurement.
{"formula": "PdGeF6", "space_group": "R-3", "property": "infrared spectrum", "method": {"name": "r²SCAN, from the harmonic vibrations at Γ and the Born charges, with those charges from Berry phases, and with the electronic permittivity in HSE06", "program": "dft", "known_error": "In our tests of r²SCAN on 200 measured infrared and Raman lines of 41 crystals, half of the frequencies were within 1.6% and nine in ten within 7%, soft ones worst, but no intensity was compared with a measurement; none of those tests was on a magnet."}, "notes": ["In our tests HSE06's electronic permittivity was 5% below the measured one in MnO, and 7 to 25% below PBEsol+U's in four oxides.", "By symmetry, the optical modes are 3Ag + 3Eg, seen in Raman spectra alone; and 4Au + 4Eu, seen in infrared spectra alone.", "Only a few kinds of bond are examined in naming a mode's motion, so it may also stretch others.", "The lines are at their harmonic, transverse frequencies. Stability away from Γ wasn't calculated. Intensities are areas, averaged over directions and for a mole of the formula as it's written. A relative one has the largest as 100, and is null where symmetry forbids the line. Brackets give the direction of the field that is absorbed. Only the main shares of the kinetic energy are given.", "The remaining notes are on the crystal's structure and ground state.", "r²SCAN can choose the wrong magnetic order, or give one to a crystal that really has none."], "caution": "The crystal's structure or ground state is in some doubt; see the notes after the results.", "structure": {"cell": {"a": 5.009, "c": 13.786}, "sites": [["Pd", "3a", 0, 0, 0], ["Ge", "3b", 0, 0, 0.5], ["F", "18f", -0.0012, 0.2935, 0.5754]], "relaxed_in": "r²SCAN", "starting_structure": "a calculated one, made by putting other elements into a structure from the Materials Project or the Crystallography Open Database and relaxing it with the learned potential PET-OMat"}, "values": {"infrared_active_lines": 8, "strongest_line_cm-1": 578, "its_intensity_km_per_mol": 856, "total_intensity_km_per_mol": 2231, "highest_polar_longitudinal_frequency_cm-1": 681, "lines": [{"frequency_cm-1": 138, "symmetry": "Eg", "relative_intensity": null, "raman_active": true, "kinetic_energy": "F 100%", "motion": "turns GeF₆ groups"}, {"frequency_cm-1": 166, "symmetry": "Au (∥ c)", "relative_intensity": 9, "raman_active": false, "kinetic_energy": "F 48%, Pd 47%"}, {"frequency_cm-1": 170, "symmetry": "Eu (⊥ c)", "relative_intensity": 10, "raman_active": false, "kinetic_energy": "F 53%, Pd 39%"}, {"frequency_cm-1": 221, "symmetry": "Eu (⊥ c)", "relative_intensity": 9, "raman_active": false, "kinetic_energy": "F 68%, Pd 16%, Ge 16%", "motion": "bends GeF₆ groups"}, {"frequency_cm-1": 221, "symmetry": "Ag", "relative_intensity": null, "raman_active": true, "kinetic_energy": "F 100%", "motion": "turns GeF₆ groups"}, {"frequency_cm-1": 284, "symmetry": "Au (∥ c)", "relative_intensity": 22, "raman_active": false, "kinetic_energy": "F 81%, Ge 18%", "motion": "bends GeF₆ groups"}, {"frequency_cm-1": 317, "symmetry": "Ag", "relative_intensity": null, "raman_active": true, "kinetic_energy": "F 100%", "motion": "bends GeF₆ groups"}, {"frequency_cm-1": 333, "symmetry": "Au (∥ c)", "relative_intensity": 0, "raman_active": false, "kinetic_energy": "F 54%, Ge 31%, Pd 15%", "motion": "bends GeF₆ groups"}, {"frequency_cm-1": 343, "symmetry": "Eg", "relative_intensity": null, "raman_active": true, "kinetic_energy": "F 100%", "motion": "bends GeF₆ groups"}, {"frequency_cm-1": 363, "symmetry": "Eu (⊥ c)", "relative_intensity": 46, "raman_active": false, "kinetic_energy": "F 60%, Ge 32%", "motion": "bends GeF₆ groups"}, {"frequency_cm-1": 478, "symmetry": "Eg", "relative_intensity": null, "raman_active": true, "kinetic_energy": "F 100%", "motion": "stretches Ge–F antisymmetrically"}, {"frequency_cm-1": 577, "symmetry": "Au (∥ c)", "relative_intensity": 65, "raman_active": false, "kinetic_energy": "F 77%, Ge 23%", "motion": "stretches Ge–F antisymmetrically"}, {"frequency_cm-1": 578, "symmetry": "Eu (⊥ c)", "relative_intensity": 100, "raman_active": false, "kinetic_energy": "F 80%, Ge 19%", "motion": "stretches Ge–F antisymmetrically"}, {"frequency_cm-1": 639, "symmetry": "Ag", "relative_intensity": null, "raman_active": true, "kinetic_energy": "F 100%", "motion": "stretches Ge–F symmetrically"}]}, "ground_state": {"method": "r²SCAN", "program": "dft", "energy_above_hull_meV_per_atom": 0, "magnetic_order": "antiferromagnetic"}, "notes_on_the_results": {"notes": ["The Born charges, as means over directions and each element's atoms, are 2.42 for Pd, 4.07 for Ge and −1.08 for F. A line's dipole needn't follow from the mean Born charges, since their principal values run from −1.89 to −0.64 for F.", "The remaining notes are on the crystal's structure and ground state.", "Without a U, the gap in r²SCAN of a compound with moments on an open d shell can be several times too narrow."]}, "run_times": {"this_property": ["r²SCAN finite-difference Γ-point phonons with their ground state (16 atoms, 81 k-points, spin-polarised): 5.4 min on 16 vCPUs (AMD EPYC).", "r²SCAN single point with Berry-phase polarisation, 4 runs (16 atoms, 6×6×6 k-mesh, spin-polarised): 53 s to 6.5 min each on 4 vCPUs, summing to 14 min.", "r²SCAN single point with Berry-phase polarisation (16 atoms, 6×6×6 k-mesh, spin-polarised): 13 s on one H100 GPU.", "r²SCAN single point with Berry-phase polarisation, 4 runs (16 atoms, 6×6×6 k-mesh, spin-polarised): 70 s to 1.9 min each on 16 vCPUs (AMD EPYC), summing to 6.1 min.", "HSE06 single point (16 atoms, 25 k-points, spin-polarised): 13 s on 16 vCPUs (AMD EPYC).", "HSE06 DFPT permittivity and Born charges with their ground state (16 atoms, 25 k-points, spin-polarised): 7.1 min on 16 vCPUs (AMD EPYC).", "Together these used 5.9 vCPU-hours and 13 s of an H100."]}}